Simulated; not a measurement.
{"formula": "Hf9Mo4As", "space_group": "P6_3/mmc", "property": "electric field gradients and quadrupole couplings", "method": {"name": "r²SCAN", "program": "dft", "known_error": "In our tests on 74 crystals, 83 quadrupole couplings of various elements lay typically 10% from the measured ones, and within 25% four times in five, though small ones can be far off."}, "notes": ["The gradients are for atoms at rest. Vzz is the tensor's principal value of largest size. A coupling is the size of eQVzz/h, for the isotope's tabulated quadrupole moment Q (Stone, IAEA, INDC(NDS)-0833, 2021). A site's number counts its element's sites in the structure's order.", "Spin–orbit coupling is left out, which can move the gradients at and beside Hf. In our tests it moved some heavy elements' by next to nothing, and Bi's in Bi₂Se₃ by over half."], "caution": "Some of these results are doubtful; see the notes after them.", "values": {"sites": {"Hf1": {"Vzz_1e21_V_per_m2": -36.6, "asymmetry": 0.19, "isotope": "177Hf", "quadrupole_coupling_size_MHz": 2979, "highest_NQR_line_MHz": 636}, "Hf2": {"Vzz_1e21_V_per_m2": -10.3, "asymmetry": 0.92, "isotope": "177Hf", "quadrupole_coupling_size_MHz": 843, "highest_NQR_line_MHz": 164}, "Mo1": {"Vzz_1e21_V_per_m2": 7.9, "asymmetry": 0.0, "isotope": "95Mo", "quadrupole_coupling_size_MHz": 4.2, "highest_NQR_line_MHz": 1.26}, "Mo2": {"Vzz_1e21_V_per_m2": 2.74, "asymmetry": 0.99, "isotope": "95Mo", "quadrupole_coupling_size_MHz": 1.46, "highest_NQR_line_MHz": 0.386}, "As": {"Vzz_1e21_V_per_m2": -7.08, "asymmetry": 0.0, "Vzz_axis": "along c", "isotope": "75As", "quadrupole_coupling_size_MHz": 53.2, "highest_NQR_line_MHz": 26.6}}}, "structure": {"cell": {"a": 8.673, "c": 8.631}, "sites": [["Hf", "6h", 0.5405, 0.081, 0.25], ["Hf", "12k", 0.1958, 0.3916, 0.0444], ["Mo", "2a", 0, 0, 0], ["Mo", "6h", 0.8905, 0.781, 0.25], ["As", "2c", "1/3", "2/3", 0.25]], "relaxed_in": "r²SCAN", "starting_structure": "a calculated one from the Materials Project"}, "ground_state": {"method": "r²SCAN", "program": "dft", "energy_above_hull_meV_per_atom": 0, "magnetic_order": "none"}, "notes_on_the_results": {"notes": ["By Löwdin's projections, As's p orbital along the axis of Vzz holds 1.36 electrons, and the two across it 1.29 each on average. These counts move charge from anions to cations, so they compare only between sites with like neighbours, and to about 0.03 electron. In our tests an imbalance of under 0.2 electron followed the gradient poorly.", "At Hf1, Hf2, Mo1 and Mo2, a coarser mesh of k-points may change the gradient by up to a quarter, or by 0.04 × 10²¹ V/m² where it is small.", "Where the asymmetry is near 1, Vzz's sign and axis say little."]}, "run_times": {"this_property": ["r²SCAN single point with electric field gradients, 2 runs (28 atoms): 21 s (5×5×5 k-mesh) and 42 s (6×6×6 k-mesh) on 16 vCPUs (AMD EPYC).", "r²SCAN single point (28 atoms, 6×6×6 k-mesh): 60 s on 16 vCPUs (AMD EPYC).", "Together these used 33 vCPU-minutes."]}}